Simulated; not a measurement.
{"formula": "Ni3Pd", "space_group": "P6_3/mmc", "property": "magnetic moments under pressure", "method": {"name": "r²SCAN, from cells of slightly less and more volume with the shape and atoms relaxed, at 0 K", "program": "dft", "known_error": "In our tests of r²SCAN on three strongly magnetic metals, the net moment's fall with pressure was within 12% of the measured one in two of them, but three times too small in YFe₂, and in 29 crystals whose d ln m/d ln V was 1 or more, another meta-GGA found no magnetic order in half, and typically differed by a factor of two in the rest."}, "notes": ["The remaining notes are on the crystal's structure and ground state.", "r²SCAN can give a metal moments that are too large, or that the real one lacks, and can choose the wrong order."], "values": {"log_moment_slope_with_log_volume": 1.01, "hydrostatic_bulk_modulus_GPa": 195}, "structure": {"cell": {"a": 5.077, "c": 4.218}, "sites": [["Ni", "6h", 0.8379, 0.6758, 0.25], ["Pd", "2c", "1/3", "2/3", 0.25]], "relaxed_in": "r²SCAN", "starting_structure": "a calculated one from the Open Quantum Materials Database"}, "ground_state": {"method": "r²SCAN", "program": "dft", "energy_above_hull_meV_per_atom": 80, "magnetic_order": "ferromagnetic"}, "notes_on_the_results": {"notes": ["With 2% less and more volume (steps of 0.02 in ln V), and the shape and atoms relaxed, in the same magnetic order, the pressure changes by +4.11 and −3.68 GPa, which is a bulk modulus of 195 GPa. Each 1% of volume changes a by 0.32% and c by 0.36%.", "The integral of the spin density's size, which is 0.78 μB per atom, changes by −1.81% when squeezed and by +2.24% when stretched, so d ln m/d ln V is 1.01. The net moment changes by −0.043 and +0.059 μB per formula unit.", "The remaining notes are on the crystal's structure and ground state.", "Another structure of this formula, one built by analogy with a form of Ni₃Pt, in space group Pm-3m, lies 36 meV per atom below the crystal."]}, "run_times": {"this_property": ["r²SCAN relaxation in a fixed cell, 7 runs (8 atoms, 1,200 k-points, spin-polarised): from 12 s (1 step) to 27 s (3 steps) on 16 vCPUs (AMD EPYC), summing to 1.9 min."]}}